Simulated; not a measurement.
{"formula": "BaRuO3", "space_group": "R-3m", "property": "the phonon spectrum, its stability, and the vibrational entropy and zero-point energy", "method": {"name": "harmonic phonons, starting from the crystal as relaxed in r²SCAN", "program": "dft", "settings": {"functional": "r2SCAN"}, "run_in": "r²SCAN", "by_quantity": ["highest phonon at Γ without LO–TO splitting: r²SCAN, harmonic"], "in_general": "Force constants come from frozen waves, after relaxing the crystal again if the functional is another, and the LO–TO splitting from Born charges. Anharmonicity is left out, so a structure that heat keeps stable can have imaginary modes. Soft modes depend strongly on the cell, and therefore on the functional. Nine in ten simple crystals' entropies lie within 6% of measured ones (76 tests; CRC Handbook; Robie and Hemingway, 1995). The DFT code gives the forces and Born charges. Our own scripts find the force constants and frequencies at the calculated wavevectors. phonopy interpolates between them, and the scripts sum over its modes.", "caveats": ["The ground state's runs didn't search the filling of the open d or f shell, so a state of lower energy, perhaps with a gap, may have been missed."]}, "caution": "Some of these results are doubtful; see the notes after them.", "structure": {"cell": {"a": 5.771, "c": 21.549}, "sites": [["Ba", "3a", 0, 0, 0], ["Ba", "6c", 0, 0, 0.218], ["Ru", "3b", 0, 0, 0.5], ["Ru", "6c", 0, 0, 0.3832], ["O", "9e", 0.5, 0, 0], ["O", "18h", 0.1563, 0.8437, 0.5584]], "relaxed_in": "r²SCAN", "starting_structure": "a calculated one from the Materials Project"}, "values": {"has_no_imaginary_phonon_by_r²SCAN": false, "lowest_optical_phonon_at_Γ_(negative_if_imaginary)_by_r²SCAN_in_cm⁻¹": 68, "highest_phonon_at_Γ_without_the_LO_shift_by_r²SCAN_in_cm⁻¹": 640, "lowest_phonon_among_the_waves_that_double_the_cell_(negative_if_imaginary)_by_r²SCAN_in_cm⁻¹": -185, "most_imaginary_phonon_(negative_or_0_if_there_is_none)_by_r²SCAN_in_cm⁻¹": -185, "top_of_the_phonon_spectrum_by_r²SCAN_in_cm⁻¹": 641, "mean_phonon_frequency_by_r²SCAN_in_cm⁻¹": null, "ratio_of_the_lowest_phonon_gap's_upper_edge_to_its_lower_(1_if_there_is_no_gap)_by_r²SCAN": null, "zero-point_energy_by_r²SCAN_in_meV_per_atom": null, "vibrational_entropy_at_298_K_by_r²SCAN_in_J/(K·mol_of_atoms)": null, "harmonic_heat_capacity_at_298_K_by_r²SCAN_in_J/(K·mol_of_atoms)": null}, "notes_on_the_results": {"notes": ["Harmonic phonons with r²SCAN, by frozen waves at 6 distinct wavevectors, interpolated by phonopy from a superlattice that is at least 11 Å across. With its moments it has less symmetry than is printed, which can split modes. The electrons are smeared by 0.15 eV, which weakens any anomaly that comes from the Fermi surface. The imaginary modes weren't calculated again with more k-points, although too few can make one where the bands are steep.", "Stability: there are imaginary modes at 3 of the 6 wavevectors that were calculated. The lowest mode is 185i cm⁻¹ at q = (0, 1/2, 1). It has 84% of its kinetic energy on O and 10% on Ru. O moves furthest. So in r²SCAN the crystal would distort at 0 K, but that functional can invent such a mode in a magnetic metal. In our test it gave a stable ferromagnet (hcp Co) a mode of about 250i cm⁻¹ in two codes, where PBEsol has a real one at 266 cm⁻¹. Here q is in the reciprocal axes of the conventional cell.", "At Γ the optical modes are at 68, 68, 71, 85, 86, 101, 102, 114, 117, 122, 123, 161, 167, 174, 195, 196, 208, 223, 230, 281, 294, 304, 310, 311, 312, 334, 346, 391, 400, 412, 422, 426, 485, 516, 542, 549, 559, 584, 589, 607, 626 and 640 cm⁻¹. The whole spectrum's top is 641 cm⁻¹.", "On the zone's boundary, where a wave doubles the cell, the lowest mode at each point is 185i cm⁻¹ at q = (0, 1/2, 1), 156i cm⁻¹ at q = (1/2, 0, 1/2) and 11i cm⁻¹ at q = (0, 0, 3/2).", "The following don't count as values, since they need every mode to be real. With every imaginary mode, which is 1.1% of all, taken as a real one of the same size, the sums over the zone give a mean frequency of 292 cm⁻¹, a zero-point energy of 54.3 meV per atom, and at 298 K an entropy of 25.0 and a heat capacity of 20.5 J/(K·mol of atoms). The lowest gap in the spectrum runs from 363 to 388 cm⁻¹.", "Dispersion: every mode's frequency in cm⁻¹ along three lines from Γ, in the reciprocal axes of the conventional cell, up to the wave that doubles the primitive cell. A point with * is interpolated. The moments make some equivalent directions unlike. Each line is only one of those, and its indices don't say how it lies beside the spins' layers.", "Along (ζ, 0, 0), ζ = 0: 0 (×3), 68, 68, 71, 85, 86, 101, 102, 114, 117, 122, 123, 161, 167, 174, 195, 196, 208, 223, 230, 281, 294, 304, 310, 311, 312, 334, 346, 391, 400, 412, 422, 426, 485, 516, 542, 549, 559, 584, 589, 607, 626, 640; ζ = 3/4*: 79i, 54, 58, 69, 76, 86, 97, 97, 103, 104, 112, 120, 126, 138, 141, 147, 170, 186, 200, 234, 234, 250, 259, 283, 300, 308, 317, 332, 340, 351, 393, 402, 412, 424, 443, 467, 496, 553, 556, 571, 577, 585, 598, 614, 632; ζ = 3/2: 185i, 61, 69, 71, 87, 89, 92, 94, 100, 106, 111, 115, 143, 149, 169, 186, 190, 191, 201, 206, 208, 257, 258, 269, 291, 322, 330, 333, 357, 362, 388, 408, 414, 431, 436, 462, 484, 561, 565, 567, 582, 590, 600, 600, 627.", "Along (ζ, ζ, 0), ζ = 0: as above; ζ = 7/24*: 95i, 62, 68, 71, 79, 86, 95, 96, 101, 112, 119, 131, 142, 144, 161, 169, 188, 192, 206, 211, 226, 248, 261, 284, 299, 307, 318, 328, 348, 355, 398, 403, 415, 431, 440, 465, 514, 546, 560, 569, 576, 583, 592, 620, 626; ζ = 1/3*: 82i, 63, 68, 71, 81, 87, 94, 95, 104, 113, 123, 133, 145, 150, 157, 172, 185, 190, 205, 208, 223, 255, 263, 286, 298, 303, 318, 327, 347, 355, 400, 402, 415, 432, 440, 463, 516, 547, 556, 571, 574, 580, 595, 617, 623; ζ = 1/2: 62, 63, 71, 73, 88, 92, 93, 94, 99, 106, 116, 141, 146, 159, 164, 177, 186, 189, 196, 206, 210, 257, 269, 286, 293, 301, 320, 327, 329, 357, 399, 403, 419, 427, 441, 463, 521, 551, 551, 564, 571, 575, 598, 618, 619.", "Along (0, 0, ζ), ζ = 0: as above; ζ = 3/4*: 15, 17, 52, 64, 65, 80, 81, 102, 105, 109, 116, 118, 124, 127, 130, 170, 176, 181, 202, 225, 234, 241, 260, 289, 303, 309, 313, 320, 334, 345, 394, 402, 411, 421, 438, 481, 499, 547, 555, 563, 580, 583, 607, 619, 637; ζ = 3/2: 11i, 14, 63, 64, 67, 75, 85, 104, 106, 108, 116, 118, 137, 142, 146, 156, 162, 184, 199, 236, 242, 244, 265, 271, 302, 307, 315, 324, 335, 345, 396, 406, 408, 421, 460, 467, 486, 544, 565, 568, 573, 574, 609, 613, 632."], "on_the_method": {"caveats": ["The imaginary modes weren't calculated again with more k-points, although too few can make one where the bands are steep.", "Stability: there are imaginary modes at 3 of the 6 wavevectors that were calculated.", "The following don't count as values, since they need every mode to be real. With every imaginary mode, which is 1.1% of all, taken as a real one of the same size, the sums over the zone give a mean frequency of 292 cm⁻¹, a zero-point energy of 54.3 meV per atom, and at 298 K an entropy of 25.0 and a heat capacity of 20.5 J/(K·mol of atoms).", "O moves furthest. So in r²SCAN the crystal would distort at 0 K, but that functional can invent such a mode in a magnetic metal. In our test it gave a stable ferromagnet (hcp Co) a mode of about 250i cm⁻¹ in two codes, where PBEsol has a real one at 266 cm⁻¹."]}}, "run_times": {"this_calculation": ["r²SCAN single point, 130 runs (spin-polarised): from 39 s (15 atoms, 480 k-points) to 9.4 min (30 atoms, 240 k-points) on 16 vCPUs, summing to 6.8 h.", "phonopy, phonon spectrum and thermal properties from given force constants (15 atoms): 3 s on 4 vCPUs (Intel Xeon).", "phonopy, phonon dispersion from given force constants (15 atoms): 2 s on 4 vCPUs (Intel Xeon).", "Together these used 109 vCPU-hours."]}}